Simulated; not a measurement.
{"formula": "BaAs2O6", "space_group": "C2/c", "property": "electric field gradients and quadrupole couplings", "method": {"name": "r²SCAN", "program": "dft", "known_error": "In our tests on 74 crystals, 83 quadrupole couplings of various elements lay typically 10% from the measured ones, and within 25% four times in five, though small ones can be far off."}, "notes": ["The gradients are for atoms at rest. Vzz is the tensor's principal value of largest size. A coupling is the size of eQVzz/h, for the isotope's tabulated quadrupole moment Q (Stone, IAEA, INDC(NDS)-0833, 2021). A site's number counts its element's sites in the structure's order.", "The remaining notes are on the crystal's structure and ground state.", "A real form can lie above another if it is made at high pressure or temperature. DFT can also misrank two forms, as r²SCAN puts rutile above anatase, and hcp Co above bcc.", "The gap in r²SCAN is typically 20 to 30% too narrow, by our tests."], "caution": "Some of these results are doubtful; see the notes after them.", "values": {"sites": {"Ba": {"Vzz_1e21_V_per_m2": 9.62, "asymmetry": 0.34, "isotope": "137Ba", "quadrupole_coupling_size_MHz": 54.9, "highest_NQR_line_MHz": 28.0}, "As1": {"Vzz_1e21_V_per_m2": -2.7, "asymmetry": 0.14, "Vzz_axis": "along c", "isotope": "75As", "quadrupole_coupling_size_MHz": 20.3, "highest_NQR_line_MHz": 10.2}, "As2": {"Vzz_1e21_V_per_m2": 15.0, "asymmetry": 0.98, "isotope": "75As", "quadrupole_coupling_size_MHz": 113, "highest_NQR_line_MHz": 65.0}, "O1": {"Vzz_1e21_V_per_m2": 14.1, "asymmetry": 0.03, "isotope": "17O", "quadrupole_coupling_size_MHz": 8.71, "highest_NQR_line_MHz": 2.61}, "O2": {"Vzz_1e21_V_per_m2": -11.9, "asymmetry": 0.96, "isotope": "17O", "quadrupole_coupling_size_MHz": 7.37, "highest_NQR_line_MHz": 1.96}, "O3": {"Vzz_1e21_V_per_m2": -11.3, "asymmetry": 0.92, "isotope": "17O", "quadrupole_coupling_size_MHz": 6.99, "highest_NQR_line_MHz": 1.87}}}, "structure": {"cell": {"a": 7.357, "b": 17.849, "c": 4.991, "beta": 128.47}, "sites": [["Ba", "4e", 0, 0.1442, 0.25], ["As", "4e", 0, 0.5344, 0.25], ["As", "4e", 0, 0.6878, 0.25], ["O", "8f", 0.1444, 0.2678, 0.6461], ["O", "8f", 0.1776, 0.4695, 0.606], ["O", "8f", 0.1834, 0.3844, 0.0375]], "relaxed_in": "r²SCAN", "starting_structure": "a calculated one from the Materials Project"}, "ground_state": {"method": "r²SCAN", "program": "dft", "energy_above_hull_meV_per_atom": 10, "magnetic_order": "none"}, "notes_on_the_results": {"notes": ["By Löwdin's projections, As1's p orbital along the axis of Vzz holds 0.66 electrons, and the two across it 0.66 each on average; As2's p orbital along the axis of Vzz holds 0.66 electrons, and the two across it 0.67 each on average. These counts move charge from anions to cations, so they compare only between sites with like neighbours, and to about 0.03 electron. So small an imbalance says little about the gradient.", "Where the asymmetry is near 1, Vzz's sign and axis say little.", "The remaining notes are on the crystal's structure and ground state.", "The crystal lies 10 meV per atom above another structure of this formula, one built by analogy with a form of SrAs₂O₆, in space group P6_3/mcm."]}, "run_times": {"this_property": ["r²SCAN single point with electric field gradients (18 atoms, 180 k-points): 6 s on 16 vCPUs (AMD EPYC).", "r²SCAN single point (18 atoms, 180 k-points): 18 s on 16 vCPUs (AMD EPYC).", "Together these used 6.4 vCPU-minutes."]}}